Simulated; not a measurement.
{"series": "Knocking Hf, kicked with any ligands of its own, off amorphous HfO₂ with 6.7 OH per nm², along the normal, after a modification (OH replaced by F)", "what_changes": "the coverage, and with it the site", "about": "These values are gathered from the members' own records, and the series may have further members that aren't given here. A pair of members is compared in the methods that have both. The methods disagree on it if two put it in opposite orders, each by more than any stated margin, and it's otherwise too close to tell if one is within that margin. Signs are counted likewise. A percentage is null where the mean size is within the margin. Agreement between methods doesn't show that they're right.", "quantities": [{"quantity": "the least kick that takes it off, in eV", "methods_and_checks": ["Molecular dynamics in r²SCAN in VASP, on few k-points, with each threshold found to within 3%. Where surfaces are compared, each has one site, chosen for its few bonds to the host, and beside a foreign atom if any is. It needn't be the easiest site. A group's atoms all get the same velocity, and the threshold for a recoil of just one of them could be quite different. A sample was searched again in other functionals. Three thresholds in r²SCAN were checked against electron-beam damage. A threshold's largest part is the energy to free an atom, which was checked by 24 elements' cohesive energies, without zero-point or spin–orbit terms. In r²SCAN those are a mean of 0.36 eV (6%) off, and the differences between elements 0.51 eV (25%), of which 94% have the right sign. The three thresholds meet the marks that were set beforehand, and those differences miss theirs, of 20%. Neither check has a surface of this sort, so it's unchecked."], "members": [{"member": "none: Hf(OH) from atom 70, with 5 bonds to O", "note": "HfO(OH)₂ leaves. Its own record lists doubts.", "r²SCAN": 16.1}, {"member": "1 in the cell, or 0.8 per nm²: HfF from atom 63, with 6 bonds to O", "note": "HfF(OH)₄ leaves. Its own record lists doubts.", "r²SCAN": 15.2}, {"member": "2 in the cell, or 1.7 per nm²: HfF from atom 78, with 5 bonds to O", "note": "HfFO(OH) leaves. Its own record lists doubts.", "r²SCAN": 17.1}, {"member": "4 in the cell, or 3.3 per nm²: HfF from atom 83, with 5 bonds to F and O", "note": "HfF(OH)₂ leaves. After a weaker kick it comes back while moving fast sideways, and might then bounce off.", "r²SCAN": 19.8}, {"member": "6 in the cell, or 5.0 per nm²: HfF from atom 63, with 5 bonds to F and O", "note": "HfF₂O(OH) leaves.", "r²SCAN": 16.6}, {"member": "8 in the cell, or 6.7 per nm²: HfF from atom 63, with 5 bonds to F and O", "note": "HfF₃O leaves.", "r²SCAN": 16.6}]}, {"quantity": "the frozen removal energy, in eV", "methods_and_checks": ["In VASP, on few k-points. The energy to take the kicked atoms far away with every atom frozen, theirs and the slab's, as single points on the r²SCAN structure. The slab and the free atoms are each neutral, and each the lowest that a few starting spins led to. The other methods start from r²SCAN's electronic states, and only rVV10 has long-range dispersion. Nothing relaxes, so it's more than a desorption energy. It can't be measured."], "members": [{"member": "none: Hf(OH) from atom 70, with 5 bonds to O", "note": "Its own record lists doubts.", "r²SCAN": 19.89, "r²SCAN+rVV10": 20.29, "PBEsol": 19.57, "RPBE": 17.47, "HSE06": 19.91}, {"member": "1 in the cell, or 0.8 per nm²: HfF from atom 63, with 6 bonds to O", "note": "Its own record lists doubts.", "r²SCAN": 20.36, "r²SCAN+rVV10": 20.67, "PBEsol": 20.05, "RPBE": 17.86, "HSE06": 20.42}, {"member": "2 in the cell, or 1.7 per nm²: HfF from atom 78, with 5 bonds to O", "note": "Its own record lists doubts.", "r²SCAN": 19.77, "r²SCAN+rVV10": 20.13, "PBEsol": 19.44, "RPBE": 17.44, "HSE06": 19.84}, {"member": "4 in the cell, or 3.3 per nm²: HfF from atom 83, with 5 bonds to F and O", "r²SCAN": 20.23, "r²SCAN+rVV10": 20.5, "PBEsol": 20.11, "RPBE": 18.07, "HSE06": 20.17}, {"member": "6 in the cell, or 5.0 per nm²: HfF from atom 63, with 5 bonds to F and O", "r²SCAN": 20.32, "r²SCAN+rVV10": 20.59, "PBEsol": 20.1, "RPBE": 18.09, "HSE06": 20.49}, {"member": "8 in the cell, or 6.7 per nm²: HfF from atom 63, with 5 bonds to F and O", "r²SCAN": 20.04, "r²SCAN+rVV10": 20.31, "PBEsol": 19.75, "RPBE": 17.78, "HSE06": 20.33}], "agreement": {"margin": 0.1, "all methods": {"on_each_member's_sign": {"agree": 6, "disagree": 0}, "on_each_pair's_order": {"agree": 8, "disagree": 2, "too_close_to_tell": 5}}, "r²SCAN+rVV10 against r²SCAN": {"on_each_member's_sign": {"agree": 6, "disagree": 0}, "on_each_pair's_order": {"agree": 12, "disagree": 0, "too_close_to_tell": 3}, "mean_difference": 0.313, "mean_absolute_difference_as_percent_of_the_mean_size": 1.6, "mean_absolute_difference_in_changes_between_members_as_percent_of_their_mean_size": 21.7}, "PBEsol against r²SCAN": {"on_each_member's_sign": {"agree": 6, "disagree": 0}, "on_each_pair's_order": {"agree": 12, "disagree": 0, "too_close_to_tell": 3}, "mean_difference": -0.265, "mean_absolute_difference_as_percent_of_the_mean_size": 1.3, "mean_absolute_difference_in_changes_between_members_as_percent_of_their_mean_size": 30.9}, "RPBE against r²SCAN": {"on_each_member's_sign": {"agree": 6, "disagree": 0}, "on_each_pair's_order": {"agree": 10, "disagree": 1, "too_close_to_tell": 4}, "mean_difference": -2.32, "mean_absolute_difference_as_percent_of_the_mean_size": 11.5, "mean_absolute_difference_in_changes_between_members_as_percent_of_their_mean_size": 52.8}, "HSE06 against r²SCAN": {"on_each_member's_sign": {"agree": 6, "disagree": 0}, "on_each_pair's_order": {"agree": 10, "disagree": 1, "too_close_to_tell": 4}, "mean_difference": 0.0917, "mean_absolute_difference_as_percent_of_the_mean_size": 0.6, "mean_absolute_difference_in_changes_between_members_as_percent_of_their_mean_size": 49.9}}}]}